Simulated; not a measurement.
{"formula": "Hg3CdTe4", "space_group": "P-43m", "property": "surface energy and work function", "of": {"face": "(2 1 0)", "terminations": ["half a plane of Te, with half a plane of Hg at 0.73 Å and 2 Te at 1.45 Å beneath it as cut", "half a plane of Hg, with half a plane of Te at 0.73 Å and HgCd at 1.46 Å beneath it as cut"]}, "method": {"name": "r²SCAN+rVV10 on a slab", "program": "dft", "known_error": "In our r²SCAN tests, work functions were 0.2 eV too low on average and up to 0.7 (37 faces of 16 crystals), and five elements' mean surface energies within 21% of measurement; compounds' are untested."}, "notes": ["The surface stress is rough: in our test on one face of a metal, it went from 0.8 to 1.9 N/m with the mesh and the thickness.", "The cut isn't flat, but goes round some atoms.", "The cut breaks 7.4 Hg–Te (2.83 Å) and 1.1 Cd–Te (2.82 Å) bonds per nm², for the two new faces together.", "The slab's two sides differ, so its energy and stress are their means, and any pair of numbers is in the order of the terminations.", "The slab is bare and stoichiometric. A learned potential (PET-OMat) chose its cut and starting positions, from which r²SCAN+rVV10 relaxed it, with its middle held. A reconstruction may have been missed, and no other thickness was tried.", "The values leave out spin–orbit coupling."], "caution": "Some of these results are doubtful; see the notes after them.", "values": {"mean_surface_energy_J_per_m2": 0.36, "work_function_eV": null, "mean_tensile_surface_stress_averaged_over_directions_N_per_m": 0.4, "outer_atoms_move_out_from_slab_middle_A": [{"Te": -0.38}, {"Hg": -1.31}]}, "structure": {"cell": {"a": 6.525}, "sites": [["Hg", "3c", 0, 0.5, 0.5], ["Cd", "1a", 0, 0, 0], ["Te", "4e", 0.2496, 0.2496, 0.2496]], "relaxed_in": "r²SCAN+rVV10", "starting_structure": "a calculated one from the Materials Project", "slab": {"atoms": 32, "thickness_A": 11.7, "surface_cell": {"a": 6.52, "b": 14.59, "gamma": 90.0}}}, "ground_state": {"method": "r²SCAN+rVV10", "program": "dft", "energy_above_hull_meV_per_atom": 4, "magnetic_order": "none"}, "notes_on_the_results": {"notes": ["The crystal has next to no gap, but the slab has one of 1.16 eV, and its Fermi level is taken at the middle of that. So its levels are unreliable, and aren't given as values.", "Relaxing forms new Te–Te bonds of 2.80 Å.", "It moves Hg atoms by up to 2.4 Å, so the values are of a face that has rearranged, and may no longer end as it was cut.", "The atoms of so soft a crystal can stay where the learned potential left them, with forces under the limit, so the outer atoms' moves are unsure.", "Another cut of this face gives 0.39 J/m², as the mean of its two sides.", "Another cut of this face gives 0.41 J/m².", "The remaining notes are on the crystal's structure and ground state.", "The ground state's bands, in r²SCAN+rVV10, touch or overlap only slightly, and that functional can close a real gap."]}, "run_times": {"this_property": ["The learned potential PET-OMat, first guess at the structure, which DFT may not use (8 atoms): 11 s on 4 vCPUs (Intel Xeon).", "The learned potential PET-OMat, screening and relaxations of candidate slabs, 3 runs (at most 112 atoms): from 45 s (1 face) to 2.8 min (9 faces) on 16 vCPUs (AMD EPYC), summing to 5.2 min.", "r²SCAN+rVV10 relaxation in a fixed cell (16 atoms, 36 k-points, cell with vacuum, 7 steps): 4 s on one H100 GPU.", "r²SCAN+rVV10 relaxation in a fixed cell, 4 runs (cell with vacuum): from 95 s (24 atoms, 24 k-points, 4 steps) to 5.9 min (64 atoms, 9 k-points, 8 steps) on 16 vCPUs, summing to 15 min.", "r²SCAN+rVV10 single point, 4 runs: from 54 s (16 atoms, 81 k-points, cell with vacuum) to 3.4 min (8 atoms, 810 k-points) on 4 vCPUs (Intel Xeon), summing to 7.4 min.", "r²SCAN+rVV10 single point, 5 runs: from 1.9 min (32 atoms, 36 k-points, cell with vacuum) to 3.4 min (64 atoms, 20 k-points, cell with vacuum) on 16 vCPUs (AMD EPYC), summing to 12 min.", "r²SCAN+rVV10 single point with band energies (16 atoms, 81 k-points, bands at 11 k-points, cell with vacuum): 4 s on one H100 GPU.", "r²SCAN+rVV10 single point with band energies, 4 runs (cell with vacuum): from 92 s (24 atoms, 54 k-points, bands at 14 k-points) to 6.0 min (64 atoms, 20 k-points, bands at 12 k-points) on 16 vCPUs (AMD EPYC), summing to 14 min.", "Together these used 13 vCPU-hours and 8 s of an H100.", "These runs were for 5 cuts of its faces together."]}}